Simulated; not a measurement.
{"formula": "CdIn2Po4", "space_group": "I-4", "property": "band gap", "method": {"name": "HSE06, without phonons or spin–orbit coupling, but for the values that name the coupling", "program": "dft", "known_error": "We have no test against measurement on compounds of Po or At, and in our tests on 56 of Tl, Pb or Bi, HSE06 without spin–orbit coupling missed the measured gap by 0.5 eV on average, and was usually too wide."}, "notes": ["The change that spin–orbit coupling makes to the gap is from HSE06 made self-consistent with it.", "In our tests on 16 gaps under 4 eV, HSE06 with the coupling was 0.2 eV narrower than measured on average, and it can be 1 eV narrower in an ionic crystal.", "The remaining notes are on the crystal's structure and ground state.", "Nearly all the compounds of Po from which the hull is built are copies of like elements' compounds, so a missing competing phase is likelier than usual."], "caution": "Some of these results are doubtful; see the notes after them.", "structure": {"cell": {"a": 6.429, "c": 12.808}, "sites": [["Cd", "2a", 0, 0, 0], ["In", "2b", 0, 0, 0.5], ["In", "2c", 0, 0.5, 0.25], ["Po", "8g", 0.2181, 0.279, 0.6399]], "relaxed_in": "r²SCAN+rVV10", "starting_structure": "a guess, made by putting other elements into another crystal's structure, with its cell estimated from like compounds, by learned potentials and a fit to DFT's volumes"}, "values": {"band_gap_eV": 0.55, "gap_type": "direct", "valence_top_at": "Γ", "conduction_bottom_at": "Γ", "least_direct_gap_eV": 0.55, "band_gap_with_spin_orbit_eV": 0.0}, "ground_state": {"method": "r²SCAN+rVV10", "program": "dft", "energy_above_hull_meV_per_atom": 0, "band_gap_eV": 0.35, "band_gap_with_spin_orbit_eV": 0.0, "magnetic_order": "none"}, "notes_on_the_results": {"notes": ["With the coupling, any gap is under 0.05 eV."]}, "run_times": {"this_property": ["HSE06 single point, 3 runs (7 atoms): from 33 s (32 k-points) to 49 s (75 k-points) on 16 vCPUs (Intel Xeon), summing to 2.0 min.", "HSE06+SOC single point with band energies (7 atoms, 4×4×4 k-mesh, bands at 1 k-point): 7.0 min on 32 vCPUs (Intel Xeon).", "Together these used 4.3 vCPU-hours."]}}